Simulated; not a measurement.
{"formula": "Sn2SiS4", "space_group": "P2_1/c", "property": "Seebeck coefficient against doping and temperature", "of": {"carriers": "electrons"}, "method": {"name": "Boltzmann equation at a constant relaxation time, on HSE06's bands with spin–orbit coupling, as our own script fitted them to its levels and r²SCAN's", "program": "The DFT code and BoltzTraP2 26.3.1", "known_error": "In our only tests with gaps over 1 eV in r²SCAN, on three oxides and TiCoSb, whose gaps reach 2.2 eV, it fell short of all 14 measured coefficients, typically by a third. Our checks add no k-points between the lines that a note describes, so a value can occasionally be off by several times what they show, above all where many bands cross near an edge, as in a supercell."}, "notes": ["Each mass is that of one parabolic band with as many electrons and the same conductivity or Seebeck coefficient.", "The values without an axis are for grains of all orientations side by side. In so low a symmetry the axes are the conductivity's principal ones, which are found anew at each doping and temperature.", "While one sign of carrier conducts, the coefficient depends on how the relaxation time changes with energy, and not on its length. The second set of values has scattering in proportion to the density of states, which in doped crystals missed measurements by more, nearly always falling short, and sometimes had the wrong sign.", "The highest power factor is sought among the dopings of 10¹⁷ to 10²¹ per cm³ that give the coefficient the carriers' own sign, and leave the Fermi level within 0.5 eV of the gap.", "Doping only moves the Fermi level in the static crystal's bands, which is crude at 10²¹ per cm³. Phonon drag and polarons are left out, and whether the crystal can be so doped or so heated isn't calculated.", "The remaining notes are on the crystal's structure and ground state.", "The gap in r²SCAN+rVV10 is typically 20 to 30% too narrow, by our tests."], "values": {"net_doping_per_cm3": [1e+18, 1e+19, 1e+20, 1e+21], "seebeck_coefficient_microvolt_per_K": {"300 K": [-574, -376, -187, -54], "600 K": [-660, -462, -267, -93], "900 K": [-704, -505, -308, -119]}, "seebeck_coefficient_with_scattering_by_density_of_states_microvolt_per_K": {"300 K": [-536, -338, -147, -22], "600 K": [-610, -412, -216, -52], "900 K": [-655, -456, -260, -78]}, "seebeck_coefficient_by_axis_microvolt_per_K": {"best conducting": {"300 K": [-566, -368, -177, -46], "600 K": [-646, -448, -253, -85], "900 K": [-690, -492, -296, -111]}, "second": {"300 K": [-587, -389, -198, -76], "600 K": [-701, -503, -307, -116], "900 K": [-737, -539, -340, -138]}, "third": {"300 K": [-594, -398, -213, -47], "600 K": [-663, -465, -268, -84], "900 K": [-701, -502, -305, -112]}}, "conductivity_over_relaxation_time_1e18_per_ohm_m_s": {"300 K": [0.037, 0.37, 3.6, 32], "600 K": [0.034, 0.34, 3.3, 28], "900 K": [0.03, 0.29, 2.9, 24]}, "conductivity_over_relaxation_time_by_axis_1e18_per_ohm_m_s": {"best conducting": {"300 K": [0.074, 0.73, 7.1, 51], "600 K": [0.062, 0.62, 6.0, 45], "900 K": [0.051, 0.5, 4.9, 39]}, "second": {"300 K": [0.02, 0.2, 2.1, 24], "600 K": [0.02, 0.2, 2.1, 23], "900 K": [0.021, 0.21, 2.1, 21]}, "third": {"300 K": [0.017, 0.17, 1.7, 19], "600 K": [0.02, 0.2, 2.0, 16], "900 K": [0.017, 0.17, 1.7, 14]}}, "fermi_level_above_the_conduction_band_bottom_eV": {"300 K": [-0.11, -0.05, 0.02, 0.17], "600 K": [-0.27, -0.16, -0.03, 0.16], "900 K": [-0.46, -0.28, -0.1, 0.13]}, "conductivity_mass_in_electron_masses": {"300 K": [0.77, 0.77, 0.78, 0.89], "600 K": [0.83, 0.83, 0.85, 1.0], "900 K": [0.95, 0.96, 0.97, 1.2]}, "seebeck_mass_in_electron_masses": {"300 K": [1.9, 1.9, 1.8, 1.8], "600 K": [1.8, 1.8, 1.8, 1.7], "900 K": [1.7, 1.7, 1.7, 1.5]}, "highest_power_factor_over_relaxation_time_1e10_W_per_m_K2_s": {"300 K": 14, "600 K": 32, "900 K": 41}, "doping_at_that_power_factor_per_cm3": {"300 K": 2e+20, "600 K": 4e+20, "900 K": 5e+20}, "seebeck_coefficient_at_that_power_factor_microvolt_per_K": {"300 K": -128, "600 K": -161, "900 K": -177}, "gap_of_these_bands_eV": 2.54}, "structure": {"cell": {"a": 8.238, "b": 8.309, "c": 11.225, "beta": 117.19}, "sites": [["Sn", "4e", 0.0059, 0.2409, 0.3932], ["Sn", "4e", 0.4503, 0.1519, 0.6955], ["Si", "4e", 0.2946, 0.7152, 0.48], ["S", "4e", 0.0652, 0.6313, 0.9139], ["S", "4e", 0.2469, 0.5364, 0.599], ["S", "4e", 0.3037, 0.6199, 0.3058], ["S", "4e", 0.4516, 0.1792, 0.3961]], "relaxed_in": "r²SCAN+rVV10", "starting_structure": "a calculated one from the Materials Project"}, "ground_state": {"method": "r²SCAN+rVV10", "program": "dft", "energy_above_hull_meV_per_atom": 6, "magnetic_order": "none"}, "notes_on_the_results": {"notes": ["The bands are r²SCAN's, corrected by a fit to HSE06's own levels at 34 k-points. Near the edges the fit misses a point that is left out of it by about 4 meV, on average.", "The bands have a gap of 2.54 eV, against a gap of 2.18 eV in r²SCAN with spin–orbit coupling.", "Within 0.3 eV of their bottom, the conduction bands have minima at the zone-boundary point k = (0.5, 0.5, 0) (one valley, shared by 2 bands) and at Γ (one valley, 0.09 eV higher). Here k is in the reciprocal axes of the conventional cell. Valleys with a barrier of under 15 meV between them count as one. Where two bands cross, the interpolation can make the crossing look like a valley.", "The sums count the calculated bands' states within 1.2 eV of the band edges, with BoltzTraP2's limit on the Fermi function's argument (fd._FD_XMAX) set to 60. For the second set, our script finds the mean squared velocity at each energy in bins of 0.005 meV, on up to eight randomly shifted k-meshes.", "BoltzTraP2 interpolated the bands from 1,759 k-points that symmetry leaves distinct, and misses further points near the edges by about 1 meV. The crystal's lattice planes lie up to 10.0 Å apart, so each k-point near a band edge was put on a line of 16 across the zone, at right angles to those planes. As a check, the sums were repeated with lines of half as many, and with a Fourier series that is smoother from one line to the next, each time with other random shifts. That changes the given tables of Seebeck coefficients and conductivities by 2% or less, with a coefficient's size taken as at least 86 μV/K and at most 500."]}, "run_times": {"this_property": ["r²SCAN single point (28 atoms, 18 k-points): 15 s on 4 vCPUs (AMD EPYC).", "r²SCAN single point (28 atoms, 60 k-points): 10 s on 16 vCPUs (AMD EPYC).", "r²SCAN single point with band energies, 5 runs (28 atoms, 18 k-points): from 9 s (bands at 10 k-points) to 20 s (bands at 52 k-points) on 16 vCPUs (AMD EPYC), summing to 64 s.", "r²SCAN+SOC single point with band energies, 11 runs (28 atoms, 18 k-points): from 20 s (bands at 5 k-points) to 1.8 min (bands at 60 k-points) on 16 vCPUs (AMD EPYC), summing to 12 min.", "Gaussian-process model of a hybrid's correction to the bands, 3 runs: 3 to 4 s each on 4 vCPUs (AMD EPYC), summing to 11 s.", "HSE06+SOC single point with band energies, 4 runs (28 atoms, 6 k-points, light settings): from 2.0 min (bands at 6 k-points) to 2.5 min (bands at 9 k-points) on 32 vCPUs (AMD EPYC), summing to 9.0 min.", "r²SCAN+SOC single point with band energies, 21 runs (28 atoms, 18 k-points): from 93 s to 8.8 min (both of those: bands at 67 k-points) on 16 vCPUs (Intel Xeon), summing to 64 min.", "BoltzTraP2, band interpolation and Boltzmann transport, 3 runs (28 atoms, 19 bands): from 23 s to 38 s (both of those: 1,759 irreducible k-points) on 4 vCPUs (AMD EPYC), summing to 84 s.", "BoltzTraP2, band interpolation and search for valleys (28 atoms, 19 bands, 373 irreducible k-points): 3 s on 4 vCPUs (AMD EPYC).", "Together these used 26 vCPU-hours."]}}